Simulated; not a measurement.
{"formula": "SrCaMnWO6", "space_group": "F-43m", "property": "magnetic ground state among collinear orders", "method": {"name": "r²SCAN+U (U = 1.7 eV on Mn and 3 eV on W)", "program": "dft", "known_error": "On oxides and halides with a U in our tests, it told rightly whether a magnet has a net moment or is an antiferromagnet in 158 of 184, missed measured ordered moments by 0.3 μB on average, and gave an order to 10 of 11 that really have none. Its competing phases and elements may have used any of our builds. Put on one zero, their energies agreed within 0.13 meV per atom in nine of ten, but about one magnetic run in fifty ended in another state."}, "notes": ["The moments are spins alone, and a site's is that within a sphere whose radius is about 0.4 of its atom's shortest bond.", "The values with spin–orbit coupling rest on a further run, with no atom moved and the spins started along c. All the others leave it out.", "In our tests on oxides of divalent Mn or Ni, the gap in r²SCAN with a U was mostly too narrow, by up to 1.8 eV."], "caution": "Some of these results are doubtful; see the notes after them.", "values": {"magnetic_order": "antiferromagnetic", "kind_of_order_is_decided_in_this_method": true, "net_moment_μB_per_formula_unit": 0.0, "site_moments_μB": {"Mn": [4.13, -4.13]}, "with_spin_orbit": {"sizes_of_spin_moments_μB": {"Mn": 4.12}}, "without_it_on_the_same_k_points": {"sizes_of_spin_moments_μB": {"Mn": 4.13}}, "list_of_orders": [{"order": "the ground state's order (spins opposed in half of the Mn–Mn pairs at 5.66 Å)", "energy_meV_per_magnetic_atom": -15.6}, {"order": "spins opposed in 2/3 of the Mn–Mn pairs at 5.66 Å", "energy_meV_per_magnetic_atom": -11.2}, {"order": "parallel spins", "energy_meV_per_magnetic_atom": 0}]}, "structure": {"cell": {"a": 8.003}, "sites": [["Sr", "4a", 0, 0, 0], ["Ca", "4b", 0.5, 0.5, 0.5], ["Mn", "4c", 0.25, 0.25, 0.25], ["W", "4d", 0.75, 0.75, 0.75], ["O", "24g", 0.5117, 0.25, 0.25]], "relaxed_in": "r²SCAN+U (U = 1.7 eV on Mn and 3 eV on W)", "starting_structure": "a calculated one from the Materials Project"}, "ground_state": {"method": "r²SCAN+U", "program": "dft", "energy_above_hull_meV_per_atom": 95}, "notes_on_the_results": {"notes": ["By their coarse meshes of k-points, the list's energies can be several meV off.", "Spins are opposed in half of the Mn–Mn pairs at 5.66 Å and in all at 8.00 Å. The spins form alternating (111) layers, 4.6 Å apart.", "This is the lowest state found from three collinear starts. The list's distances and energies, per Mn, are from rougher runs with fewer k-points, on the structure relaxed from parallel spins. With the full k-points, and relaxed only where that promised a gain, this state lies 15.3 meV per Mn below parallel spins. Relaxing this order promised next to no gain, so its structure is the one to which the parallel start relaxed."]}}